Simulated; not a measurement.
{"formula": "Gd4N2SeS2", "space_group": "C2/m", "property": "effective masses", "method": {"name": "r²SCAN without spin–orbit coupling or phonons, as the bare bands' conductivity masses, averaged over each edge's carriers at 300 K", "program": "The DFT code and BoltzTraP2 26.3.1", "known_error": "We have no test on magnets, whose masses depend strongly on the functional."}, "notes": ["A carrier's mass is the harmonic mean over directions.", "The distance to the next band is the least at one k-point, among the states within 0.1 eV of the edge.", "Spin–orbit coupling on its heavy atoms can change the masses markedly.", "The moments are held in their order, which a real crystal may have lost at 300 K. Another order, even of nearly the same energy, can halve or double a heavy mass.", "Coordinates of k are in the reciprocal axes of the conventional cell.", "The remaining notes are on the crystal's structure and ground state.", "The gap in r²SCAN is typically 20 to 30% too narrow, by our tests.", "r²SCAN can choose the wrong magnetic order, or give one to a crystal that really has none."], "caution": "The crystal's structure or ground state is in some doubt; see the notes after the results.", "values": {"electron_mass_mₑ": 1.1, "electron_masses_by_direction_mₑ": {"along b": 0.49, "at 16° from a": 1.9, "at 16° from the normal to the ab plane": 5.0}, "electron_density_of_states_mass_mₑ": 1.6, "effective_density_of_conduction_states_at_300_K_per_cm3": 5.2e+19, "conduction_bottom_at": "zone-boundary point k = (1, 0, 0)", "distance_to_the_next_conduction_band_of_its_spin_eV": 0.83, "hole_mass_mₑ": 0.8, "hole_masses_by_direction_mₑ": {"at 8° from the normal to the ab plane": 0.35, "along b": 1.6, "at 8° from a": 3.5}, "hole_density_of_states_mass_mₑ": 1.2, "effective_density_of_valence_states_at_300_K_per_cm3": 3.2e+19, "valence_top_at": "zone-boundary point k = (1, 0, −0.5)", "distance_to_the_next_valence_band_of_its_spin_eV": 0.68}, "structure": {"cell": {"a": 13.138, "b": 3.902, "c": 10.177, "beta": 128.86}, "sites": [["Gd", "4i", 0.2448, 0, 0.3564], ["Gd", "4i", 0.4375, 0, 0.1527], ["N", "4i", 0.3546, 0, 0.6372], ["Se", "2a", 0, 0, 0], ["S", "4i", 0.171, 0, 0.7791]], "relaxed_in": "r²SCAN", "starting_structure": "a calculated one, made by putting other elements into a structure from the Materials Project or the Crystallography Open Database and relaxing it with the learned potential PET-OMat"}, "ground_state": {"method": "r²SCAN", "program": "dft", "energy_above_hull_meV_per_atom": 25, "magnetic_order": "antiferromagnetic"}, "notes_on_the_results": {"notes": ["The remaining notes are on the crystal's structure and ground state.", "In rougher runs, whose k-points may differ, another magnetic order lies only 2.7 meV per Gd above the one that is given, and has a gap in r²SCAN that is about 0.4 eV narrower."]}, "run_times": {"this_property": ["r²SCAN single point with band energies, 5 runs (9 atoms, 180 k-points, spin-polarised): from 31 s (bands at 88 k-points) to 85 s (bands at 267 k-points) on 16 vCPUs (Intel Xeon), summing to 4.3 min.", "BoltzTraP2, band interpolation and Boltzmann transport (9 atoms, 4 bands, 580 irreducible k-points): 8 s on 4 vCPUs (AMD EPYC).", "Together these used 70 vCPU-minutes."]}}